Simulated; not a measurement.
{"formula": "BeAl2SiN4", "space_group": "I-42m", "property": "lattice thermal conductivity", "of": {"temperature_K": 300}, "method": {"name": "the phonons' Boltzmann equation with three-phonon, four-phonon and isotope scattering, and wave-like tunnelling between branches, on forces from r²SCAN", "program": "The DFT code, phono3py 4.13 and FourPhonon 1.3, with our own scripts for the force constants", "known_error": "In our test of r²SCAN near 300 K on 44 crystals that are bonded in three dimensions, it lay typically 13% above single crystals' measured values and 50% above polycrystals', and one in ten was off by a factor of 2."}, "notes": ["The crystal is taken as perfectly ordered, and any mixing of its elements on one kind of site, as in a solid solution, would usually lower the conductivity, and greatly if their masses differ widely.", "The conductivity is a mean over directions, for the perfect lattice as it is at 0 K, whether or not that survives to this temperature.", "The force constants were fitted to the forces in 140 randomly displaced supercells, with Born charges found by perturbation theory with r²SCAN.", "The strongest bonds set the cubic forces' share, which says little of a loosely held atom.", "The carriers' medians are weighted by the heat that each mode carries, and that of the free path needn't be the product of the other two. These medians follow whichever modes still carry the heat, so more scattering can raise them.", "Branches are counted from the lowest at each wavevector.", "The phonons' mesh has 1,210 wavevectors, and a listed mode's share of the heat is that of all its equivalent wavevectors together. The modes nearest Γ also stand for the longer waves that the mesh misses, so their shares, and those of the lowest frequencies, depend on the mesh.", "The grains' walls are taken to scatter every phonon.", "Wavevectors q are in the reciprocal axes of the conventional cell.", "The remaining notes are on the crystal's structure and ground state.", "The gap in r²SCAN is typically 20 to 30% too narrow, by our tests."], "values": {"conductivity_W_per_m_K": 110, "conductivity_by_axis_W_per_m_K": {"a": 100, "b": 100, "c": 120}, "isotopically_pure_conductivity_W_per_m_K": 110, "conductivity_in_100_nm_grains_W_per_m_K": 48, "frequency_below_which_heat_is_carried_in_100_nm_grains_cm-1": {"50%": 240, "90%": 418}, "percent_of_heat_by_the_lowest_three_branches_in_100_nm_grains": 67, "lattice_thermal_diffusivity_mm2_per_s": 44, "isochoric_heat_capacity_MJ_per_m3_K": 2.47, "heat_carriers": {"median_free_path_nm": 130, "median_speed_km_per_s": 6.2, "median_lifetime_ps": 19, "percent_of_heat_capacity_that_carries_half_the_heat": 3.5}, "frequency_below_which_heat_is_carried_cm-1": {"50%": 192, "90%": 366}, "percent_of_heat_by_frequency_cm-1": {"0 to 100": 17, "100 to 150": 16, "150 to 200": 21, "200 to 250": 18, "250 to 300": 8, "300 to 350": 9, "350 to 400": 6, "400 to 450": 2, "over 450": 4}, "percent_of_heat_by_branch": {"1": 37, "2": 21, "3": 22, "4": 5, "5": 4, "6": 3, "7 to 24": 8}, "modes_that_carry_the_most_heat": [{"branch": 3, "at": "q = (1/11, 0, 0)", "equivalent_wavevectors": 4, "frequency_cm-1": 73, "speed_km_per_s": 10, "lifetime_ps": 89, "percent_of_heat": 2.7}, {"branch": 3, "at": "q = (0, 0, 1/5)", "equivalent_wavevectors": 2, "frequency_cm-1": 83, "speed_km_per_s": 10, "lifetime_ps": 130, "percent_of_heat": 2.4}, {"branch": 1, "at": "q = (1/11, 0, 1/5)", "equivalent_wavevectors": 8, "frequency_cm-1": 57, "speed_km_per_s": 5.5, "lifetime_ps": 130, "percent_of_heat": 2.1}, {"branch": 3, "at": "q = (1/11, 0, 1/5)", "equivalent_wavevectors": 8, "frequency_cm-1": 126, "speed_km_per_s": 12, "lifetime_ps": 29, "percent_of_heat": 2.0}, {"branch": 1, "at": "q = (1/11, 0, 2/5)", "equivalent_wavevectors": 8, "frequency_cm-1": 110, "speed_km_per_s": 7.7, "lifetime_ps": 52, "percent_of_heat": 1.3}, {"branch": 2, "at": "q = (1/11, 1/11, 1/5)", "equivalent_wavevectors": 8, "frequency_cm-1": 79, "speed_km_per_s": 6.6, "lifetime_ps": 58, "percent_of_heat": 1.2}, {"branch": 1, "at": "q = (2/11, 1/11, 1/5)", "equivalent_wavevectors": 16, "frequency_cm-1": 106, "speed_km_per_s": 6.2, "lifetime_ps": 39, "percent_of_heat": 1.2}, {"branch": 1, "at": "q = (1/11, 0, 0)", "equivalent_wavevectors": 4, "frequency_cm-1": 53, "speed_km_per_s": 7.6, "lifetime_ps": 66, "percent_of_heat": 1.1}], "heat_capacity_weighted_anharmonic_linewidth_percent_of_frequency": 0.25, "cubic_forces_at_classical_thermal_displacements_percent_of_harmonic": 11, "four_phonon_percent_of_heat_carrying_phonons_scattering": 2, "tunnelling_percent_of_conductivity": 0}, "structure": {"cell": {"a": 4.22, "c": 8.446}, "sites": [["Be", "2a", 0, 0, 0], ["Al", "4d", 0, 0.5, 0.25], ["Si", "2b", 0, 0, 0.5], ["N", "8i", 0.2435, 0.2435, 0.3831]], "relaxed_in": "r²SCAN", "starting_structure": "a calculated one from the Alexandria database"}, "ground_state": {"method": "r²SCAN", "program": "dft", "energy_above_hull_meV_per_atom": 50, "magnetic_order": "none"}, "notes_on_the_results": {"notes": ["The conductivity would be 3% higher without four-phonon scattering, and 2% lower in the relaxation-time approximation.", "Our own correction for the longest sound waves, which phono3py's mesh samples poorly, gives 8% of the conductivity.", "By the fitted force constants, the lowest optical mode at Γ is 385 cm⁻¹, moving the atoms mostly along c, with 89% of its kinetic energy on Al and 11% on N; and the lowest mode of the waves that double the cell, at q = (1/2, 0, 1/2), is 231 cm⁻¹, with 39% of its kinetic energy on Al, 30% on N and 30% on Si.", "A separate calculation of its harmonic spectrum, by frozen waves, found no imaginary mode at its own wavevectors."]}, "run_times": {"this_property": ["Drawing of randomly displaced supercells: 1 s on 4 vCPUs (AMD EPYC).", "r²SCAN single point, 144 runs: from 6 s (24 atoms, 18 k-points) to 13 s (40 atoms, 16 k-points) on 4 vCPUs (AMD EPYC), summing to 21 min.", "r²SCAN DFPT permittivity and Born charges with their ground state (8 atoms, 128 k-points, further k-points of its own for the field's response): 7 s on 4 vCPUs (AMD EPYC 9R45).", "phono3py and FourPhonon, phonon Boltzmann transport with three-phonon scattering and randomly sampled four-phonon processes, after a fit of force constants to given forces (8 atoms, 1,210 three-phonon q-points): 3.1 min on 16 vCPUs (Intel Xeon).", "Together these used 2.2 vCPU-hours."]}}